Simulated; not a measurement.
{"subject": "A step of wet etching: the Si–N bond of SiF₃–NHSiH₃, attacked in water by H₃O⁺ (hydrolysis), with 3 further water molecules", "context": "The cluster is a free molecule that stands for one site of silicon nitride, with no lattice to hold it. The etchant is met in acid baths. Clusters and etchants are crossed systematically, so this needn't be a workable etch, and one step's rate isn't a film's etch rate.", "cluster_smiles": "F[Si:1](F)(F)[NH:2][SiH3]", "etchant_smiles": "[OH3+:3]", "numbered_atoms": "1 is the centre, 2 leaves it, and 3 or an atom like it attacks. Protons on N, O, S and halogens are free to move, so the names are of the starting forms.", "total_charge": 1, "method": {"search": "A learned potential (OrbMol-v2), with a correction for the solvent that we fitted to DFT, searched at random for the complexes, intermediates and saddles, with protons passing directly or by way of the other molecules. It kept only paths on which the named etchant breaks the named bond, though a water may bind the centre too, and which leave the cluster's other bonds whole. So an attack by another of the molecules, on another bond or on a capping group may be faster. Most of that search ran on a quicker network that we taught to copy the potential, which then refined the lowest. All structures are closed shells, so no path by way of radicals, or of the solid's own electrons and holes, was searched.", "structures_and_vibrations": "B3LYP-D4 in PySCF, in a C-PCM continuum of water with SMD's radii (but at least 2 Å for metals), then converged the lowest candidates, followed each saddle downhill to both its ends by relaxations in short steps, and gave the vibrations, by differences of its forces. Its basis is def2-SVP on H to F, and def2-TZVP on heavier atoms without the main groups' f functions, with diffuse functions on N, chalcogens and halogens. Every structure, vibration and energy here is from DFT or beyond. ", "energies": "Final energies are single points by PySCF, in the def2-TZVPD basis with density fitting, in SMD's continuum of water at 25 °C, with SMD18's radii for Br and I and at least 2 Å for each metal. Elements past Kr have def2's scalar-relativistic core potentials, and there is no other relativity, no spin–orbit coupling and no counterpoise correction. The second continuum is C-PCM, with 1.2 times the van der Waals radii (1.32 Å for H, and at least 2.4 Å for metals) and no surface tensions. The values in a vacuum are on the same structures. There most ions with two or more negative charges don't bind their last electrons, which only the basis holds in. CCSD(T) is a composite estimate of its basis limit in a vacuum, with ωB97M-V's solvation energy added: Hartree–Fock in quadruple zeta, MP2's correlation extrapolated from triple and quadruple zeta (both by PySCF), and Psi4's DLPNO-CCSD(T) less its local MP2 in triple zeta, with its normal cut-offs, but for a tight one on pairs and looser ones on triples. The bases are jun-cc-pV(n+d)Z for H, B to F and Al to Cl, cc-pwCVnZ for the d block, and aug-cc-pwCVnZ less its highest diffuse shell for the heavier p block, with core potentials from Cu on. The d block's outer cores and the heavier p block's d shells are correlated, and other cores are frozen. On 14 small reactions of ours, the local approximation was 0.014 eV (0.6% of their mean size) from canonical CCSD(T) on average, and at most 0.04 eV (3%), and bound every complex a little too weakly.", "charges_and_bond_orders": "Charges, Wiberg's bond orders (both in intrinsic atomic orbitals) and frontier levels are ωB97M-V's in SMD. Atoms are numbered by their lines in that point's own structure, and angles are in degrees.", "free_energies": "A free energy adds to each method's energy the zero-point and thermal terms of a rigid rotor and harmonic oscillator, with Grimme's free-rotor entropy for soft modes, at 1 mol/L. Each state is the lowest arrangement that was found for it, with no symmetry number or entropy of conformers, so values are for one bond. Changes of conformer and of hydrogen bonds, the moves of protons away from an intermediate's centre or within the reactants' and products' complexes, and a metal's uptake of water are all taken to be fast.", "barriers_and_rates": "The barrier is the largest rise in free energy along the path, from the separate reactants, their complex, or any intermediate that is reached before that rise's top. B3LYP-D4, with estimated thermal terms, judges which minima off the path are so reached. But where such a minimum seemed deep enough to raise the barrier, and its way in lay within about 30 kJ/mol of that top, ωB97M-V at 25 °C settles it for all methods. Every method's barrier is along the path that is lowest by ωB97M-V, which needn't be its own lowest. Rates are Eyring's, with no tunnelling or recrossing. The continuum is that of pure water at 25 °C at every temperature, which is a rough stand-in for a hot or concentrated bath, and its own entropy is counted in the energy. Bringing molecules together costs a gas's entropy here, so a barrier from the separate reactants probably grows too fast with temperature, by roughly 15 kJ/mol in 100 K, and these rates give no reliable activation energy."}, "known_errors": "These calculations missed their check against measurements, in every method. On 31 measured rates of molecules in water, ωB97M-V's barriers are 13 kJ/mol (17%) off on average, which is over a hundredfold in rate. It orders 49 of 53 clearly different pairs of molecules' rates rightly, but its differences are about as far off as the measured ones are large. Against 19 etch rates of Si, Ge and their compounds, each taken as one site's barrier, it's 27 kJ/mol (30%) off, and orders only 16 of 21 clear pairs rightly, so it doesn't predict selectivities. Its 22 activation energies are 30 kJ/mol (51%) too low on average. No molecule tested an oxidation, fluoride's attack on Si, or any bond of Si or Ge but Si–O, and nothing tested HfO₂, ZrO₂, a low-k film or any III–V compound but AlN. For Si–N bonds, ωB97M-V's barriers are 38 kJ/mol (40%) too low on average against six etch rates of silicon nitride, and they wrongly make it faster than silica in dilute HF. Water's own path also runs in such a bath, so a barrier above water's doesn't mean that this etchant slows the step. In our own tests, three new searches in place of the one, with an earlier and less thorough way of following them up, moved 102 barriers by 4 kJ/mol (6%) on average, 13 of them by over 10, and by at most 26. Converging and vibrating the structures again in a triple-zeta basis on every atom moved 21 smaller cases' barriers by 1.2 kJ/mol (1.4%) on average, and by at most 4. The forces leave out the grid's response. Adding it, on a finer grid, moved 34 structures' free energies by 0.3 kJ/mol on average (0.4% of a typical barrier), and by at most 3.", "separate_reactants": {"about": "The zero of every level is the cluster alone at 1 mol/L, and the etchant together with its waters at 1 mol/L, each in the continuum.", "cluster": {"centre": "Si2", "centre's_charge": 2.09, "centre's_neighbours": [{"atoms": "Si2–N5", "group": "NH(Si), which leaves", "length_ang": 1.665, "bond_order": 0.86, "charge": -1.22, "hydrogen_bonds_accepted": 0}, {"atoms": "Si2–F1", "group": "F", "length_ang": 1.595, "bond_order": 0.65, "charge": -0.57, "hydrogen_bonds_accepted": 0, "angle_from_the_leaving_atom": 115}, {"atoms": "Si2–F3", "group": "F", "length_ang": 1.59, "bond_order": 0.65, "charge": -0.57, "hydrogen_bonds_accepted": 0, "angle_from_the_leaving_atom": 111}, {"atoms": "Si2–F4", "group": "F", "length_ang": 1.592, "bond_order": 0.65, "charge": -0.57, "hydrogen_bonds_accepted": 0, "angle_from_the_leaving_atom": 113}], "highest_filled_eV": -10.574, "lowest_empty_eV": 0.729, "imaginary_modes_counted_as_real_per_cm": ["52i"]}, "etchant_with_its_waters": {"molecules": "H₃O⁺ + 3 H₂O", "highest_filled_eV": -12.24, "imaginary_modes_counted_as_real_per_cm": ["30i"]}}, "mechanism": "associative: the centre takes a new group, and the bond breaks afterwards", "lowest_path_found": [{"point": "the reactants' complex", "molecules": "Si₂H₄NF₃ + H₃O⁺ + 3 H₂O", "free_energy_at_25_C_kJ_per_mol": {"ωB97M-V": 36.1, "PBE0-D3(BJ)": 33.1, "r²SCAN-D4": 33.4, "LC-ωPBE-D3(BJ)": 36.9, "CCSD(T)": 38.5, "ωB97M-V in C-PCM": 43.8}, "energy_without_thermal_terms_by_ωB97M-V_kJ_per_mol": -21.4, "centre": "Si2", "centre's_charge": 2.07, "centre's_neighbours": [{"atoms": "Si2–N5", "group": "NH(Si), which leaves", "length_ang": 1.66, "bond_order": 0.88, "charge": -1.22, "hydrogen_bonds_accepted": 0}, {"atoms": "Si2–F1", "group": "F", "length_ang": 1.6, "bond_order": 0.64, "charge": -0.57, "hydrogen_bonds_accepted": 0, "angle_from_the_leaving_atom": 115}, {"atoms": "Si2–F3", "group": "F", "length_ang": 1.591, "bond_order": 0.66, "charge": -0.57, "hydrogen_bonds_accepted": 0, "angle_from_the_leaving_atom": 113}, {"atoms": "Si2–F4", "group": "F", "length_ang": 1.595, "bond_order": 0.65, "charge": -0.56, "hydrogen_bonds_accepted": 0, "angle_from_the_leaving_atom": 112}]}, {"point": "saddle 1", "what": "Between the two ends of its descents, Si2–O8 forms.", "unstable_mode_per_cm": "128i", "that_mode_mostly_changes": ["Si2–O8"], "free_energy_at_25_C_kJ_per_mol": {"ωB97M-V": 52.3, "PBE0-D3(BJ)": 54.7, "r²SCAN-D4": 49.0, "LC-ωPBE-D3(BJ)": 55.9, "CCSD(T)": 60.1, "ωB97M-V in C-PCM": 72.3}, "energy_without_thermal_terms_by_ωB97M-V_kJ_per_mol": -19.5, "centre": "Si2", "centre's_charge": 2.02, "centre's_neighbours": [{"atoms": "Si2–N5", "group": "NH(Si), which leaves", "length_ang": 1.683, "bond_order": 0.84, "charge": -1.2, "hydrogen_bonds_accepted": 0}, {"atoms": "Si2–F1", "group": "F", "length_ang": 1.606, "bond_order": 0.63, "charge": -0.58, "hydrogen_bonds_accepted": 0, "angle_from_the_leaving_atom": 121}, {"atoms": "Si2–F3", "group": "F", "length_ang": 1.605, "bond_order": 0.63, "charge": -0.58, "hydrogen_bonds_accepted": 0, "angle_from_the_leaving_atom": 122}, {"atoms": "Si2–F4", "group": "F", "length_ang": 1.632, "bond_order": 0.58, "charge": -0.6, "hydrogen_bonds_accepted": 0, "angle_from_the_leaving_atom": 99}, {"atoms": "Si2–O8", "group": "OH₂", "length_ang": 2.3, "bond_order": 0.21, "charge": -0.7, "hydrogen_bonds_accepted": 1, "angle_from_the_leaving_atom": 83}]}, {"point": "intermediate 1", "what": "an adduct", "molecules": "Si₂H₆NOF₃ + H₃O⁺ + 2 H₂O", "free_energy_at_25_C_kJ_per_mol": {"ωB97M-V": 46.3, "PBE0-D3(BJ)": 46.0, "r²SCAN-D4": 41.8, "LC-ωPBE-D3(BJ)": 47.0, "CCSD(T)": 53.5, "ωB97M-V in C-PCM": 61.3}, "energy_without_thermal_terms_by_ωB97M-V_kJ_per_mol": -28.6, "centre": "Si2", "centre's_charge": 1.99, "centre's_neighbours": [{"atoms": "Si2–N5", "group": "NH(Si), which leaves", "length_ang": 1.723, "bond_order": 0.76, "charge": -1.18, "hydrogen_bonds_accepted": 1}, {"atoms": "Si2–F1", "group": "F", "length_ang": 1.618, "bond_order": 0.62, "charge": -0.58, "hydrogen_bonds_accepted": 0, "angle_from_the_leaving_atom": 125}, {"atoms": "Si2–F3", "group": "F", "length_ang": 1.662, "bond_order": 0.55, "charge": -0.61, "hydrogen_bonds_accepted": 0, "angle_from_the_leaving_atom": 94}, {"atoms": "Si2–F4", "group": "F", "length_ang": 1.626, "bond_order": 0.61, "charge": -0.58, "hydrogen_bonds_accepted": 0, "angle_from_the_leaving_atom": 120}, {"atoms": "Si2–O8", "group": "OH₂", "length_ang": 1.934, "bond_order": 0.38, "charge": -0.69, "hydrogen_bonds_accepted": 0, "angle_from_the_leaving_atom": 88}], "imaginary_modes_counted_as_real_per_cm": ["32i"]}, {"point": "saddle 2", "what": "Between the two ends of its descents, H21 moves from O9 to N5 and H23 moves from O10 to O7.", "unstable_mode_per_cm": "914i", "that_mode_mostly_changes": ["N5–H21", "O9–H21"], "free_energy_at_25_C_kJ_per_mol": {"ωB97M-V": 52.9, "PBE0-D3(BJ)": 45.9, "r²SCAN-D4": 40.9, "LC-ωPBE-D3(BJ)": 47.5, "CCSD(T)": 62.2, "ωB97M-V in C-PCM": 58.2}, "energy_without_thermal_terms_by_ωB97M-V_kJ_per_mol": -12.0, "centre": "Si2", "centre's_charge": 2.02, "centre's_neighbours": [{"atoms": "Si2–N5", "group": "NH(Si), which leaves", "length_ang": 1.772, "bond_order": 0.65, "charge": -1.09, "hydrogen_bonds_accepted": 1}, {"atoms": "Si2–F1", "group": "F", "length_ang": 1.659, "bond_order": 0.56, "charge": -0.62, "hydrogen_bonds_accepted": 0, "angle_from_the_leaving_atom": 94}, {"atoms": "Si2–F3", "group": "F", "length_ang": 1.619, "bond_order": 0.62, "charge": -0.58, "hydrogen_bonds_accepted": 0, "angle_from_the_leaving_atom": 117}, {"atoms": "Si2–F4", "group": "F", "length_ang": 1.62, "bond_order": 0.62, "charge": -0.58, "hydrogen_bonds_accepted": 0, "angle_from_the_leaving_atom": 121}, {"atoms": "Si2–O10", "group": "OH₂", "length_ang": 1.865, "bond_order": 0.42, "charge": -0.71, "hydrogen_bonds_accepted": 0, "angle_from_the_leaving_atom": 88}], "other_changing_bonds": [{"atoms": "N5–H21", "length_ang": 1.325, "bond_order": 0.39}, {"atoms": "O7–H23", "length_ang": 1.438, "bond_order": 0.24}, {"atoms": "O9–H21", "length_ang": 1.2, "bond_order": 0.43}, {"atoms": "O10–H23", "length_ang": 1.058, "bond_order": 0.59}]}, {"point": "intermediate 2", "what": "an adduct", "molecules": "Si₂H₆NOF₃ + H₃O⁺ + 2 H₂O", "free_energy_at_25_C_kJ_per_mol": {"ωB97M-V": 5.4, "PBE0-D3(BJ)": 5.0, "r²SCAN-D4": 2.3, "LC-ωPBE-D3(BJ)": 2.6, "CCSD(T)": 11.2, "ωB97M-V in C-PCM": 14.1}, "energy_without_thermal_terms_by_ωB97M-V_kJ_per_mol": -69.9, "centre": "Si2", "centre's_charge": 2.02, "centre's_neighbours": [{"atoms": "Si2–N5", "group": "NH₂(Si), which leaves", "length_ang": 1.945, "bond_order": 0.45, "charge": -0.95, "hydrogen_bonds_accepted": 0}, {"atoms": "Si2–F1", "group": "F", "length_ang": 1.625, "bond_order": 0.61, "charge": -0.59, "hydrogen_bonds_accepted": 0, "angle_from_the_leaving_atom": 88}, {"atoms": "Si2–F3", "group": "F", "length_ang": 1.626, "bond_order": 0.6, "charge": -0.59, "hydrogen_bonds_accepted": 0, "angle_from_the_leaving_atom": 87}, {"atoms": "Si2–F4", "group": "F", "length_ang": 1.666, "bond_order": 0.56, "charge": -0.62, "hydrogen_bonds_accepted": 0, "angle_from_the_leaving_atom": 179}, {"atoms": "Si2–O9", "group": "OH", "length_ang": 1.668, "bond_order": 0.68, "charge": -0.87, "hydrogen_bonds_accepted": 1, "angle_from_the_leaving_atom": 87}], "imaginary_modes_counted_as_real_per_cm": ["121i"]}, {"point": "held point 1", "what": "No clearly lower saddle was found for this part, in which Si2–N5 breaks. So B3LYP-D4 held that bond at a series of lengths, and relaxed each structure from its neighbour, starting from an arrangement that the learned potential had searched for. This is that scan's highest point.", "scan's_lengths_ang": [1.98, 2.12, 2.28, 2.45, 2.62, 2.78, 2.94, 3.1, 3.26, 3.42], "scan's_B3LYP-D4_energies_above_a_minimum_with_the_bond_whole_kJ_per_mol": [9.1, 12.5, 21.4, 32.5, 35.9, 36.9, 37.3, 37.9, 38.8, 40.1], "free_energy_at_25_C_kJ_per_mol": {"ωB97M-V": 32.3, "PBE0-D3(BJ)": 31.4, "r²SCAN-D4": 24.8, "LC-ωPBE-D3(BJ)": 35.6, "CCSD(T)": 36.7, "ωB97M-V in C-PCM": 47.8}, "energy_without_thermal_terms_by_ωB97M-V_kJ_per_mol": -32.3, "centre": "Si2", "centre's_charge": 2.13, "centre's_neighbours": [{"atoms": "Si2–N5", "group": "NH₂(Si), which leaves", "length_ang": 3.417, "bond_order": 0, "charge": -1.03, "hydrogen_bonds_accepted": 0}, {"atoms": "Si2–F1", "group": "F", "length_ang": 1.585, "bond_order": 0.66, "charge": -0.56, "hydrogen_bonds_accepted": 0, "angle_from_the_leaving_atom": 72}, {"atoms": "Si2–F3", "group": "F", "length_ang": 1.591, "bond_order": 0.65, "charge": -0.57, "hydrogen_bonds_accepted": 0, "angle_from_the_leaving_atom": 176}, {"atoms": "Si2–F4", "group": "F", "length_ang": 1.585, "bond_order": 0.66, "charge": -0.57, "hydrogen_bonds_accepted": 0, "angle_from_the_leaving_atom": 73}, {"atoms": "Si2–O9", "group": "OH", "length_ang": 1.591, "bond_order": 0.82, "charge": -0.91, "hydrogen_bonds_accepted": 1, "angle_from_the_leaving_atom": 74}]}, {"point": "the products' complex", "molecules": "SiH₃O₂F₃ + SiH₆N⁺ + 2 H₂O", "free_energy_at_25_C_kJ_per_mol": {"ωB97M-V": -24.8, "PBE0-D3(BJ)": -19.8, "r²SCAN-D4": -29.4, "LC-ωPBE-D3(BJ)": -24.6, "CCSD(T)": -19.8, "ωB97M-V in C-PCM": -26.6}, "energy_without_thermal_terms_by_ωB97M-V_kJ_per_mol": -100.1, "centre": "Si2", "centre's_charge": 2.03, "centre's_neighbours": [{"atoms": "Si2–N5", "group": "NH₃(Si), which leaves", "length_ang": 3.607, "bond_order": 0, "charge": -0.78, "hydrogen_bonds_accepted": 0}, {"atoms": "Si2–F1", "group": "F", "length_ang": 1.676, "bond_order": 0.54, "charge": -0.64, "hydrogen_bonds_accepted": 0}, {"atoms": "Si2–F3", "group": "F", "length_ang": 1.684, "bond_order": 0.51, "charge": -0.63, "hydrogen_bonds_accepted": 0}, {"atoms": "Si2–F4", "group": "F", "length_ang": 1.629, "bond_order": 0.61, "charge": -0.59, "hydrogen_bonds_accepted": 0}, {"atoms": "Si2–O8", "group": "OH", "length_ang": 1.66, "bond_order": 0.71, "charge": -0.89, "hydrogen_bonds_accepted": 1}, {"atoms": "Si2–O9", "group": "OH₂", "length_ang": 1.732, "bond_order": 0.55, "charge": -0.72, "hydrogen_bonds_accepted": 0}]}], "barrier": {"at_25_C_kJ_per_mol": {"ωB97M-V": 52.9, "PBE0-D3(BJ)": 54.7, "r²SCAN-D4": 49.0, "LC-ωPBE-D3(BJ)": 55.9, "CCSD(T)": 62.2, "ωB97M-V in C-PCM": 72.3}, "range_over_the_methods_kJ_per_mol": 23.3, "that_range_as_percent_of_ωB97M-V's_barrier": 44, "by_ωB97M-V_it_runs": "from the separate reactants to saddle 2", "its_parts_by_ωB97M-V_kJ_per_mol": {"energy_in_a_vacuum": 13.3, "the_continuum": -25.3, "zero_point_energy": 5.1, "thermal_enthalpy": -6.3, "minus_T_times_entropy": 66.1}, "the_same_rise_by_the_structures'_B3LYP-D4_kJ_per_mol": 51.0}, "rates": [{"celsius": 25, "barrier_by_ωB97M-V_kJ_per_mol": 52.9, "log10_of_the_rate_per_second_with_1_mol_per_L_of_etchant": {"ωB97M-V": 3.5, "PBE0-D3(BJ)": 3.2, "r²SCAN-D4": 4.2, "LC-ωPBE-D3(BJ)": 3.0, "CCSD(T)": 1.9, "ωB97M-V in C-PCM": 0.1}, "log10_of_the_dilute_rate_constant_from_the_separate_reactants_by_ωB97M-V_L_per_mol_s": 3.5}, {"celsius": 80, "barrier_by_ωB97M-V_kJ_per_mol": 64.6, "log10_of_the_rate_per_second_with_1_mol_per_L_of_etchant": {"ωB97M-V": 3.3, "PBE0-D3(BJ)": 3.1, "r²SCAN-D4": 4.0, "LC-ωPBE-D3(BJ)": 2.9, "CCSD(T)": 1.9, "ωB97M-V in C-PCM": 0.5}}, {"celsius": 160, "barrier_by_ωB97M-V_kJ_per_mol": 81.3, "log10_of_the_rate_per_second_with_1_mol_per_L_of_etchant": {"ωB97M-V": 3.1, "PBE0-D3(BJ)": 3.0, "r²SCAN-D4": 3.7, "LC-ωPBE-D3(BJ)": 2.9, "CCSD(T)": 2.0, "ωB97M-V in C-PCM": 0.9}}], "other_minima": [{"point": "intermediate 3", "what": "an adduct", "molecules": "Si₂H₉NO₂F₃⁺ + 2 H₂O", "free_energy_at_25_C_kJ_per_mol": {"ωB97M-V": -11.2, "PBE0-D3(BJ)": -3.5, "r²SCAN-D4": -13.4, "LC-ωPBE-D3(BJ)": -12.1, "CCSD(T)": -2.6, "ωB97M-V in C-PCM": -7.4}, "energy_without_thermal_terms_by_ωB97M-V_kJ_per_mol": -95.9, "centre": "Si2", "centre's_charge": 1.96, "centre's_neighbours": [{"atoms": "Si2–N5", "group": "NH₂(Si), which leaves", "length_ang": 1.923, "bond_order": 0.47, "charge": -0.93, "hydrogen_bonds_accepted": 0}, {"atoms": "Si2–F1", "group": "F", "length_ang": 1.66, "bond_order": 0.55, "charge": -0.62, "hydrogen_bonds_accepted": 0, "angle_from_the_leaving_atom": 90}, {"atoms": "Si2–F3", "group": "F", "length_ang": 1.663, "bond_order": 0.54, "charge": -0.63, "hydrogen_bonds_accepted": 0, "angle_from_the_leaving_atom": 91}, {"atoms": "Si2–F4", "group": "F", "length_ang": 1.664, "bond_order": 0.52, "charge": -0.62, "hydrogen_bonds_accepted": 0, "angle_from_the_leaving_atom": 92}, {"atoms": "Si2–O9", "group": "OH₂", "length_ang": 1.871, "bond_order": 0.41, "charge": -0.69, "hydrogen_bonds_accepted": 0, "angle_from_the_leaving_atom": 87}, {"atoms": "Si2–O10", "group": "OH₂", "length_ang": 1.827, "bond_order": 0.46, "charge": -0.69, "hydrogen_bonds_accepted": 0, "angle_from_the_leaving_atom": 178}]}, {"point": "intermediate 4", "what": "an adduct", "molecules": "Si₂H₈NO₂F₃ + H₃O⁺ + H₂O", "free_energy_at_25_C_kJ_per_mol": {"ωB97M-V": 10.0, "PBE0-D3(BJ)": 15.8, "r²SCAN-D4": 5.6, "LC-ωPBE-D3(BJ)": 7.5, "CCSD(T)": 21.2, "ωB97M-V in C-PCM": 18.2}, "energy_without_thermal_terms_by_ωB97M-V_kJ_per_mol": -73.8, "centre": "Si2", "centre's_charge": 1.95, "centre's_neighbours": [{"atoms": "Si2–N5", "group": "NH₂(Si), which leaves", "length_ang": 1.919, "bond_order": 0.47, "charge": -0.93, "hydrogen_bonds_accepted": 0}, {"atoms": "Si2–F1", "group": "F", "length_ang": 1.676, "bond_order": 0.53, "charge": -0.64, "hydrogen_bonds_accepted": 0, "angle_from_the_leaving_atom": 91}, {"atoms": "Si2–F3", "group": "F", "length_ang": 1.691, "bond_order": 0.5, "charge": -0.61, "hydrogen_bonds_accepted": 1, "angle_from_the_leaving_atom": 90}, {"atoms": "Si2–F4", "group": "F", "length_ang": 1.672, "bond_order": 0.54, "charge": -0.63, "hydrogen_bonds_accepted": 0, "angle_from_the_leaving_atom": 91}, {"atoms": "Si2–O8", "group": "OH₂", "length_ang": 1.92, "bond_order": 0.38, "charge": -0.66, "hydrogen_bonds_accepted": 0, "angle_from_the_leaving_atom": 177}, {"atoms": "Si2–O9", "group": "OH", "length_ang": 1.741, "bond_order": 0.55, "charge": -0.83, "hydrogen_bonds_accepted": 1, "angle_from_the_leaving_atom": 95}]}], "ways_into_side_wells": [{"from": "intermediate 2", "to": "intermediate 4", "point": "saddle 3", "what": "Between the two ends of its descents, Si2–O9 forms.", "unstable_mode_per_cm": "59i", "that_mode_mostly_changes": ["Si2–O9"], "free_energy_at_25_C_kJ_per_mol": {"ωB97M-V": 29.9, "PBE0-D3(BJ)": 32.5, "r²SCAN-D4": 23.8, "LC-ωPBE-D3(BJ)": 28.9, "CCSD(T)": 39.4, "ωB97M-V in C-PCM": 41.7}, "energy_without_thermal_terms_by_ωB97M-V_kJ_per_mol": -51.1, "centre": "Si2", "centre's_charge": 2.0, "centre's_neighbours": [{"atoms": "Si2–N5", "group": "NH₂(Si), which leaves", "length_ang": 1.932, "bond_order": 0.46, "charge": -0.93, "hydrogen_bonds_accepted": 0}, {"atoms": "Si2–F1", "group": "F", "length_ang": 1.661, "bond_order": 0.57, "charge": -0.61, "hydrogen_bonds_accepted": 0, "angle_from_the_leaving_atom": 169}, {"atoms": "Si2–F3", "group": "F", "length_ang": 1.624, "bond_order": 0.59, "charge": -0.6, "hydrogen_bonds_accepted": 0, "angle_from_the_leaving_atom": 93}, {"atoms": "Si2–F4", "group": "F", "length_ang": 1.645, "bond_order": 0.57, "charge": -0.59, "hydrogen_bonds_accepted": 0, "angle_from_the_leaving_atom": 86}, {"atoms": "Si2–O9", "group": "OH₂", "length_ang": 2.871, "bond_order": 0.06, "charge": -0.72, "hydrogen_bonds_accepted": 1, "angle_from_the_leaving_atom": 79}, {"atoms": "Si2–O10", "group": "OH", "length_ang": 1.684, "bond_order": 0.67, "charge": -0.85, "hydrogen_bonds_accepted": 1, "angle_from_the_leaving_atom": 87}]}, {"from": "intermediate 4", "to": "intermediate 3", "point": "saddle 4", "what": "Between the two ends of its descents, H20 moves from O7 to O9.", "unstable_mode_per_cm": "461i", "that_mode_mostly_changes": ["O9–H20", "O7–H20"], "free_energy_at_25_C_kJ_per_mol": {"ωB97M-V": -0.4, "PBE0-D3(BJ)": 5.9, "r²SCAN-D4": -6.7, "LC-ωPBE-D3(BJ)": -1.9, "CCSD(T)": 10.0, "ωB97M-V in C-PCM": 5.3}, "energy_without_thermal_terms_by_ωB97M-V_kJ_per_mol": -75.4, "note": "By ωB97M-V, with the thermal terms, it lies under a neighbouring minimum, and so is no barrier from that side.", "centre": "Si2", "centre's_charge": 1.95, "centre's_neighbours": [{"atoms": "Si2–N5", "group": "NH₂(Si), which leaves", "length_ang": 1.932, "bond_order": 0.47, "charge": -0.93, "hydrogen_bonds_accepted": 0}, {"atoms": "Si2–F1", "group": "F", "length_ang": 1.676, "bond_order": 0.53, "charge": -0.6, "hydrogen_bonds_accepted": 1, "angle_from_the_leaving_atom": 89}, {"atoms": "Si2–F3", "group": "F", "length_ang": 1.66, "bond_order": 0.54, "charge": -0.63, "hydrogen_bonds_accepted": 0, "angle_from_the_leaving_atom": 89}, {"atoms": "Si2–F4", "group": "F", "length_ang": 1.669, "bond_order": 0.53, "charge": -0.61, "hydrogen_bonds_accepted": 0, "angle_from_the_leaving_atom": 90}, {"atoms": "Si2–O8", "group": "OH₂", "length_ang": 1.933, "bond_order": 0.36, "charge": -0.67, "hydrogen_bonds_accepted": 0, "angle_from_the_leaving_atom": 86}, {"atoms": "Si2–O9", "group": "OH", "length_ang": 1.762, "bond_order": 0.54, "charge": -0.77, "hydrogen_bonds_accepted": 1, "angle_from_the_leaving_atom": 176}], "other_changing_bonds": [{"atoms": "O7–H20", "length_ang": 1.191, "bond_order": 0.43}, {"atoms": "O9–H20", "length_ang": 1.225, "bond_order": 0.4}]}], "net_reaction": {"about": "That bond's reaction with the neutral reagent, between separate molecules in the continuum with no explicit water, each at 1 mol/L but for water, which is pure. Against eight measured equilibria, ωB97M-V's net reactions are 28 kJ/mol (109%) too favourable for the four in which HF replaces a borate's OH, and 6 (47%) off on average for the rest.", "smiles": "F[Si](F)(F)N[SiH3] + O >> N[SiH3] + O[Si](F)(F)F", "free_energy_at_25_C_kJ_per_mol": {"ωB97M-V": -30.4, "PBE0-D3(BJ)": -28.5, "r²SCAN-D4": -34.3, "LC-ωPBE-D3(BJ)": -26.5, "CCSD(T)": -30.7, "ωB97M-V in C-PCM": -35.9}, "energy_without_thermal_terms_by_ωB97M-V_kJ_per_mol": -14.7}, "other_saddles_or_held_points": {"about": "These are the structures' own B3LYP-D4 energies, with no thermal terms, above the reactants' complex. None is on the paths above.", "list": [{"between": ["intermediate 3", "intermediate 2"], "is_a_saddle": true, "energy_kJ_per_mol": -13.2, "changing_bonds_ang": ["Si–O 2.97", "O–H 1.05", "O–H 1.45"]}, {"between": ["the products' complex", "intermediate 3"], "is_a_saddle": true, "energy_kJ_per_mol": 19.6, "changing_bonds_ang": ["Si–N 3.02", "O–H 1.49", "O–H 1.04"]}]}, "starts_in_the_search": 9935, "doubts": ["Some of these results are doubtful; see the notes after them."], "series": ["Si–NHSiH₃, with NH₂ or F on the centre, in which what changes is the number of F groups on the centre", "Si–NHSiH₃, with OH or F on the centre, in which what changes is the number of F groups on the centre", "SiF–NHSiH₃, with F or NHSiH₃ on the centre, in which what changes is the number of NHSiH₃ groups on the centre", "SiF₃ bound to N, in which what changes is the group that leaves", "SiF₃ bound to SiH₃ through a bridge, in which what changes is the bridge", "SiF₃–NHSiH₃ with each etchant"], "structures_ang": {"the separate cluster": ["F -2.493 -0.786 0.443", "Si -0.960 -1.150 0.191", "F -0.866 -1.523 -1.352", "F -0.737 -2.488 1.025", "N 0.131 0.044 0.590", "Si 0.981 1.204 -0.412", "H 0.312 0.137 1.595", "H 0.671 2.580 0.040", "H 0.517 0.998 -1.800", "H 2.444 0.985 -0.320"], "the reactants' complex": ["F -1.764 0.113 -1.375", "Si -1.328 -1.233 -0.626", "F -2.132 -2.372 -1.392", "F -1.955 -1.100 0.834", "N 0.306 -1.522 -0.571", "Si 1.376 -2.159 -1.797", "O -2.102 1.731 1.916", "O 0.357 1.839 1.173", "O 1.474 -0.396 1.900", "O 0.561 1.988 -1.386", "H 0.768 -1.204 0.297", "H 0.552 -2.402 -3.003", "H 1.997 -3.426 -1.341", "H 2.448 -1.180 -2.096", "H -2.677 2.337 1.420", "H 0.804 0.979 1.475", "H -2.456 0.844 1.736", "H -0.632 1.800 1.442", "H 0.422 1.902 0.152", "H 2.438 -0.346 2.003", "H 1.141 -0.748 2.742", "H 0.649 2.904 -1.697", "H -0.248 1.652 -1.805"], "saddle 1": ["F -2.253 1.310 1.561", "Si -1.909 -0.202 1.141", "F -1.644 -1.078 2.460", "F -3.429 -0.705 0.823", "N -1.184 -0.562 -0.334", "Si -1.931 -1.228 -1.768", "O 2.306 0.160 -1.207", "O 0.210 0.493 1.701", "O 1.056 2.217 -0.252", "O 2.116 -1.286 0.793", "H -0.183 -0.398 -0.427", "H -2.483 -2.583 -1.522", "H -0.862 -1.306 -2.789", "H -3.030 -0.361 -2.259", "H 3.235 0.360 -1.419", "H 2.269 -0.517 -0.369", "H 1.856 1.022 -0.902", "H 0.520 1.237 1.126", "H 0.272 0.812 2.616", "H 0.324 2.542 -0.804", "H 1.600 2.998 -0.051", "H 1.713 -2.146 0.591", "H 1.430 -0.778 1.291"], "intermediate 1": ["F 2.329 -2.175 -0.612", "Si 0.961 -1.327 -0.450", "F 0.141 -2.241 -1.570", "F 0.017 -1.832 0.775", "N 0.626 0.167 -1.240", "Si 0.000 0.293 -2.884", "O -1.259 1.304 0.515", "O 1.960 -0.319 0.864", "O 0.573 1.380 2.380", "O -2.713 -0.664 1.132", "H -0.660 0.937 -0.204", "H 0.808 -0.477 -3.859", "H -1.404 -0.170 -2.925", "H 0.062 1.733 -3.228", "H -1.914 0.527 0.764", "H 1.260 0.932 -0.997", "H -0.641 1.435 1.305", "H 1.473 0.316 1.470", "H 2.586 -0.821 1.414", "H 0.318 1.029 3.250", "H 1.008 2.232 2.556", "H -2.101 -1.417 1.044", "H -3.430 -0.840 0.501"], "saddle 2": ["F 0.565 -2.245 2.138", "Si 0.129 -1.786 0.605", "F 1.642 -1.345 0.231", "F -0.405 -3.271 0.238", "N -0.973 -0.522 1.178", "Si -2.518 -0.136 0.339", "O 0.729 0.554 -2.365", "O 2.119 1.912 -0.435", "O 0.216 1.695 1.366", "O -0.358 -1.327 -1.136", "H -1.149 -0.666 2.181", "H -3.370 0.483 1.378", "H -3.146 -1.369 -0.176", "H -2.240 0.827 -0.742", "H 1.339 0.233 -3.048", "H 1.285 1.066 -1.727", "H 2.364 2.829 -0.645", "H 0.595 1.770 2.259", "H 2.949 1.475 -0.182", "H 0.976 1.795 0.710", "H -0.308 0.622 1.256", "H -0.558 -2.049 -1.756", "H 0.121 -0.546 -1.666"], "intermediate 2": ["F 0.132 -2.119 -1.265", "Si -1.221 -1.231 -1.117", "F -2.134 -1.072 -2.453", "F -2.109 -2.545 -0.605", "N -0.200 0.301 -1.741", "Si -0.989 1.938 -1.687", "O 0.482 0.457 1.815", "O 1.226 -1.530 3.230", "O -1.521 -0.358 0.272", "O 2.209 0.850 -0.056", "H 0.096 0.094 -2.704", "H -2.434 1.757 -1.918", "H -0.703 2.502 -0.356", "H -0.373 2.748 -2.759", "H 0.765 -0.350 2.393", "H 1.220 0.634 1.131", "H 0.689 0.364 -1.211", "H 0.904 -1.483 4.145", "H 0.885 -2.372 2.884", "H -0.323 0.182 1.281", "H -2.155 -0.765 0.886", "H 2.975 0.252 -0.051", "H 2.579 1.746 -0.115"], "held point 1": ["F -2.375 1.417 -0.862", "Si -0.995 1.978 -1.403", "F -1.337 2.709 -2.774", "F -0.497 3.138 -0.444", "N -0.424 0.570 1.657", "Si -1.808 -0.381 2.040", "O 2.560 0.669 -0.243", "O 2.023 -1.712 0.174", "O 0.128 0.872 -1.623", "O -0.139 -1.726 -1.278", "H 0.423 0.109 1.330", "H -2.088 -1.284 0.895", "H -2.957 0.532 2.260", "H -1.686 -1.244 3.252", "H 3.350 0.786 -0.796", "H 2.313 -0.685 0.030", "H -0.182 1.358 2.256", "H 1.157 -1.828 -0.342", "H 1.830 -1.855 1.119", "H 1.796 0.932 -0.802", "H -0.036 -0.114 -1.521", "H -0.966 -1.986 -0.837", "H -0.091 -2.258 -2.091"], "the products' complex": ["F -1.558 -2.386 1.094", "Si -1.271 -0.737 1.014", "F -1.035 0.915 0.788", "F -2.706 -0.437 1.724", "N 1.797 1.101 0.538", "Si 1.303 2.728 1.245", "O -1.278 -3.044 -2.025", "O 0.140 -0.810 1.886", "O -1.188 -0.892 -0.710", "O 0.294 0.803 -1.960", "H 1.441 0.988 -0.434", "H 0.746 2.454 2.579", "H 2.557 3.502 1.318", "H 0.342 3.326 0.305", "H 1.385 0.315 1.087", "H -2.162 -3.447 -2.011", "H -0.684 -3.727 -1.673", "H 0.412 -1.691 2.185", "H 0.693 0.440 -2.769", "H -0.127 1.637 -2.229", "H -1.234 -1.803 -1.207", "H -0.680 -0.195 -1.258", "H 2.815 0.962 0.513"], "intermediate 3": ["F -2.554 -0.926 0.039", "Si -1.239 0.069 -0.151", "F -2.145 1.348 -0.709", "F -0.167 -1.054 0.446", "N -0.999 -0.574 -1.947", "Si 0.086 -2.011 -2.209", "O 0.601 0.746 3.069", "O 2.410 0.754 0.970", "O 0.262 1.148 -0.438", "O -1.407 0.718 1.548", "H -1.933 -0.788 -2.322", "H 0.046 -2.289 -3.661", "H 1.443 -1.624 -1.786", "H -0.474 -3.137 -1.443", "H 0.663 -0.053 3.617", "H 3.073 1.463 0.916", "H 0.119 2.103 -0.544", "H -0.667 0.205 -2.532", "H 1.366 0.706 2.449", "H 2.884 -0.065 0.750", "H 1.119 0.996 0.083", "H -1.896 1.551 1.656", "H -0.590 0.716 2.200"], "intermediate 4": ["F -2.681 0.044 -0.771", "Si -1.421 0.080 0.333", "F -0.127 0.148 1.420", "F -2.463 -0.315 1.579", "N -1.032 -1.771 0.010", "Si 0.260 -2.188 -1.201", "O 1.955 1.557 -0.799", "O -1.847 1.907 0.743", "O -0.353 0.672 -0.909", "O 2.578 0.582 1.450", "H -0.794 -2.200 0.915", "H 1.515 -1.563 -0.753", "H -0.198 -1.720 -2.520", "H 0.371 -3.663 -1.178", "H 2.480 1.157 -1.515", "H -1.910 -2.233 -0.262", "H 2.325 1.203 0.105", "H -2.171 2.093 1.643", "H -1.167 2.571 0.532", "H 0.955 1.180 -0.864", "H -0.782 0.881 -1.751", "H 1.652 0.353 1.672", "H 2.857 1.227 2.121"], "saddle 3": ["F 2.214 2.084 0.874", "Si 0.927 1.539 -0.024", "F 0.450 2.978 -0.607", "F 1.965 0.949 -1.156", "N -0.448 0.582 -0.988", "Si -0.354 0.521 -2.806", "O -1.832 -0.452 1.934", "O -0.751 -2.466 1.013", "O 1.583 -1.180 0.624", "O 0.037 1.211 1.368", "H -1.363 0.952 -0.697", "H 0.594 -0.552 -3.152", "H -1.719 0.202 -3.274", "H 0.077 1.846 -3.283", "H -2.642 -0.241 1.436", "H -0.445 -0.384 -0.633", "H -1.419 -1.377 1.550", "H 0.171 -2.122 0.861", "H -0.671 -3.194 1.650", "H 2.100 -1.146 1.445", "H 2.202 -1.516 -0.044", "H 0.457 1.499 2.194", "H -1.136 0.266 1.716"], "saddle 4": ["F 0.389 0.832 -0.933", "Si -0.058 -0.423 0.085", "F -0.820 0.553 1.190", "F 0.610 -1.607 -0.884", "N -1.726 -0.577 -0.877", "Si -1.777 -1.589 -2.389", "O 2.043 1.739 2.096", "O -0.708 -1.901 1.149", "O 1.407 -0.348 1.061", "O 1.348 3.253 0.095", "H -2.027 0.380 -1.104", "H -0.750 -1.072 -3.310", "H -3.132 -1.403 -2.953", "H -1.563 -2.990 -1.991", "H -2.447 -0.916 -0.227", "H 3.003 1.774 2.248", "H 1.825 2.432 1.389", "H -0.897 -1.725 2.088", "H -0.216 -2.740 1.100", "H 1.756 0.693 1.602", "H 2.182 -0.802 0.692", "H 0.652 3.903 0.279", "H 0.908 2.536 -0.404"]}, "notes_on_the_results": {"doubts": ["For intermediate 2: a further imaginary mode of 121i cm⁻¹ remained, though it was pushed along that mode and relaxed again."]}, "run_times": ["search by a learned potential (OrbMol-v2) plus a model of solvation, 4 runs (13 to 23 atoms): 116 to 1,316 s each on 16 vCPUs (AMD EPYC, Intel Xeon).", "convergence of saddles, with the descents to their ends, by B3LYP-D4 in C-PCM water, in PySCF, 7 runs (23 atoms): 289 to 562 s each on 8 vCPUs (AMD EPYC, Intel Xeon).", "relaxation of the lowest candidates by B3LYP-D4 in C-PCM water, in PySCF, 8 runs (23 atoms): 199 to 501 s each on 8 vCPUs (AMD EPYC, Intel Xeon).", "vibrations by B3LYP-D4 in C-PCM water, in PySCF, 13 runs (23 atoms): 421 to 594 s each on 16 vCPUs (AMD EPYC, Intel Xeon).", "def2-TZVPD single points in PySCF, in four functionals in SMD water, and in ωB97M-V also in C-PCM and a vacuum, 19 runs (3 to 23 atoms): 18 to 655 s each on 4 vCPUs (AMD EPYC, Intel Xeon).", "relaxed scan of a bond by B3LYP-D4 in C-PCM water, in PySCF (23 atoms): 510 s on 8 vCPUs (Intel Xeon).", "search by a learned potential (OrbMol-v2) plus a model of solvation, 4 runs (3 to 10 atoms): 10 to 213 s each on 4 vCPUs (AMD EPYC).", "relaxation of the lowest candidates by B3LYP-D4 in C-PCM water, in PySCF, 5 runs (3 to 13 atoms): 16 to 163 s each on 4 vCPUs (AMD EPYC).", "vibrations by B3LYP-D4 in C-PCM water, in PySCF, 5 runs (3 to 13 atoms): 7 to 149 s each on 4 vCPUs (AMD EPYC, Intel Xeon)."]}